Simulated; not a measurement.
{"formula": "Ba3ZnPu2O9", "space_group": "P-3m1", "property": "altermagnetism and spin splitting", "method": {"name": "r²SCAN+U (U = 1 eV on Pu)", "program": "dft", "known_error": "Its classing of a given order agreed with a second analysis for all 137 antiferromagnets in our tests, and r²SCAN overstated the largest splitting by 40% in the one metal that we set against photoemission (Yang et al., arXiv:2405.12575)."}, "notes": ["The remaining notes are on the crystal's structure and ground state.", "The moments on plutonium are the spins alone, without the orbital moment, which opposes the spin and is usually as large or larger. The real moments on plutonium, and their order, may be quite different, or they may vanish.", "r²SCAN+U can choose the wrong magnetic order, or give one to a crystal that really has none."], "caution": "The crystal's structure or ground state is in some doubt; see the notes after the results.", "values": {"is_altermagnet": true, "largest_spin_moment_within_a_sphere_μB": 2.75, "wave_type": "g", "mean_splitting_in_the_top_1_eV_of_filled_states_eV": 0.01, "mean_splitting_in_the_bottom_1_eV_of_empty_states_eV": 0.002, "largest_splitting_in_those_filled_states_eV": 0.065, "is_clearly_below_other_sorts_of_order": true, "best_other_order_less_best_altermagnet_meV_per_magnetic_atom": 1.4}, "structure": {"cell": {"a": 5.996, "c": 7.41}, "sites": [["Ba", "1a", 0, 0, 0], ["Ba", "2d", "1/3", "2/3", 0.3491], ["Zn", "1b", 0, 0, 0.5], ["Pu", "2d", "1/3", "2/3", 0.8246], ["O", "3e", 0.5, 0, 0], ["O", "6i", 0.1673, 0.8327, 0.666]], "relaxed_in": "r²SCAN+U (U = 1 eV on Pu)", "starting_structure": "a calculated one from the Alexandria database"}, "ground_state": {"method": "r²SCAN+U", "program": "dft", "energy_above_hull_meV_per_atom": 7, "magnetic_order": "antiferromagnetic"}, "notes_on_the_results": {"notes": ["In the calculated order, spins are opposed in all of the Pu–Pu pairs at 4.33 Å and in all at 5.93 Å. The real crystal's pattern can be another.", "It is an altermagnet, of g-wave type. No translation or inversion takes one spin's atoms to the other's, but a twofold rotation does. So the two spins' bands are split, with a sign that changes across four surfaces through Γ. Of the orders that were searched, the best that isn't an altermagnet lies 1.4 meV per Pu higher. That compares the best order of each sort on the structure and k-points of the search's rougher runs, and so leaves out what each gains by relaxing. An order that alternates from cell to cell is no altermagnet. For each of the 3 distinct ways to double the cell, the one that is most like this order was also run, with no atom moved from this order's own relaxed structure. The lowest of those, which alternates across the (001) planes, lies 1.5 meV per Pu higher. The energy that is given for the best other order counts the lowest of the doubled cells too.", "The splittings leave out spin–orbit coupling, and are between each band and the same band of the other spin at its k-point. A mean splitting is over a mesh of 1,009 k-points that is skewed to keep off the planes where symmetry allows no splitting. The largest splitting found in the top 1 eV of the filled states is 0.065 eV, between −0.52 and −0.45 eV from the valence top, at a point near k = (0.39, 0.08, 0.04). Bands are paired in order of energy, which understates a splitting where they cross. Here k is in the reciprocal axes of the conventional cell.", "The remaining notes are on the crystal's structure and ground state.", "An order of the f orbitals shifts atoms by up to 0.10 Å, which is averaged out in the structure that is given."]}, "run_times": {"this_property": ["r²SCAN+U single point with band energies, 2 runs (15 atoms, 240 k-points, bands at 252 k-points, spin-polarised): 58 s to 3.9 min each on 16 vCPUs.", "r²SCAN+U single point, 4 runs (spin-polarised): from 26 s to 1.9 min (both of those: 30 atoms, 72 k-points) on 16 vCPUs, summing to 4.3 min.", "Together these used 2.4 vCPU-hours."]}}